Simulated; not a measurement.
{"formula": "CdZnO2", "space_group": "Cmc2_1", "property": "large polarons", "method": {"name": "r²SCAN, by Fröhlich's model and Feynman's solution of it, from the band masses, the Born charges and the vibrations at Γ", "program": "dft", "known_error": "In our tests on six simple semiconductors and halides, the electrons' coupling lay within 20% of the value that follows from measurements in five (listed by Devreese, arXiv:cond-mat/0004497) and was half of it in CuCl (whose measured phonon we took from memory), and holes, edges of d or f bands and compounds of Pb, Bi or Po weren't tested."}, "notes": ["Masses are in electron masses, at the polar phonons' energy from each band edge, and α is the Fröhlich coupling. The model leaves out short-range forces, which can trap a carrier whatever its α.", "Here k is in the reciprocal vectors of the cell that is given.", "The remaining notes are on the crystal's structure and ground state.", "The gap of an oxide of Zn, Cd, In or tetravalent Sn in r²SCAN is often half the real one."], "caution": "Some of these results are doubtful; see the notes after them.", "structure": {"cell": {"a": 3.14, "b": 12.606, "c": 5.212}, "sites": [["Cd", "4a", 0, 0.0574, 0], ["Zn", "4a", 0, 0.3102, 0.0105], ["O", "4a", 0, 0.1972, 0.7433], ["O", "4a", 0, 0.4431, 0.8145]], "relaxed_in": "r²SCAN", "starting_structure": "a calculated one from the Alexandria database"}, "values": {"electron_frohlich_coupling": 0.453, "electron_polaron_binding_meV": 26, "electron_polaron_mass_m_e": 0.12, "hole_frohlich_coupling": 1.62, "hole_polaron_binding_meV": 96, "hole_polaron_mass_m_e": 1.7, "mean_longitudinal_polar_phonon_meV": 58}, "ground_state": {"method": "r²SCAN", "program": "dft", "energy_above_hull_meV_per_atom": 70, "magnetic_order": "none"}, "notes_on_the_results": {"notes": ["ε∞ is 5.99 and ε₀ is 12.7, and 1/ε∞ − 1/ε₀, as a mean over directions, is 0.0880. The longitudinal polar modes that screen most lie between 54 and 65 meV.", "Electrons, at Γ: the conductivity mass is 0.11, and α uses ⟨√m⟩² = 0.11. Summed over the polar modes, α is 0.45, and with a mean phonon of 58 meV the length √(ħ/2mω) is 24.2 Å. The polaron is bound by 26.5 meV, and its mass is 0.12.", "Holes, at the zone-boundary point k = (0, 1, 0): the conductivity mass is 1.1, and α uses ⟨√m⟩² = 1.5. Summed over the polar modes, α is 1.62, and with a mean phonon of 58 meV the length √(ħ/2mω) is 6.7 Å. The polaron is bound by 96.3 meV, and its mass is 1.7. With the band's anisotropy, the coupling is taken to add to the polaron's mass as α = 2.23 would in a round band. By direction and band, the masses run from about 0.50 to 7.0 or more, so one mass stands for them only roughly.", "With so narrow a calculated gap, ε∞ and a light band's mass can be far off, and the polarons' values with them.", "The remaining notes are on the crystal's structure and ground state.", "Another structure of this formula, one from Alexandria in space group Pna2_1, lies 29 meV per atom below the crystal."]}, "run_times": {"this_property": ["r²SCAN DFPT Γ-point phonons, permittivity and Born charges with their ground state (8 atoms, 360 k-points, further k-points of its own for the field's response): 2.6 min on 16 vCPUs (Intel Xeon).", "r²SCAN single point with band energies, 2 runs (8 atoms, 240 k-points, bands at 56 k-points): 18 s each on 4 vCPUs (Intel Xeon).", "Together these used 43 vCPU-minutes."]}}